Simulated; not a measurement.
{"formula": "W3MoSe4S4", "space_group": "P3m1", "property": "Seebeck coefficient against doping and temperature", "of": {"carriers": "electrons"}, "method": {"name": "Boltzmann equation at a constant relaxation time, on HSE06's bands with spin–orbit coupling, as our own script fitted them to its levels and r²SCAN's", "program": "The DFT code and BoltzTraP2 26.3.1", "known_error": "In our tests on 16 doped crystals with gaps under 1 eV in r²SCAN, it missed 66 measured coefficients by 20 μV/K in the median, and nine in ten by under 70. Our checks add no k-points between the lines that a note describes, so a value can occasionally be off by several times what they show, above all where many bands cross near an edge, as in a supercell."}, "notes": ["Each mass is that of one parabolic band with as many electrons and the same conductivity or Seebeck coefficient. Those are of the electrons alone, and count the undoped crystal's own among them.", "While one sign of carrier conducts, the coefficient depends on how the relaxation time changes with energy, and not on its length. The second set of values has scattering in proportion to the density of states, which in doped crystals missed measurements by more, nearly always falling short, and sometimes had the wrong sign.", "Doping only moves the Fermi level in the static crystal's bands, which is crude at 10²¹ per cm³. Phonon drag and polarons are left out, and whether the crystal can be so doped or so heated isn't calculated.", "The remaining notes are on the crystal's structure and ground state.", "With spin–orbit coupling a gap in r²SCAN+rVV10 is usually too narrow, so it needn't be nearer the real one than the gap without."], "caution": "Some of these results are doubtful; see the notes after them.", "values": {"net_doping_per_cm3": [1e+18, 1e+19, 1e+20, 1e+21], "seebeck_coefficient_microvolt_per_K": {"300 K": [-484, -288, -110, -35], "600 K": [-559, -361, -169, -65], "900 K": [-577, -410, -218, -92]}, "seebeck_coefficient_with_scattering_by_density_of_states_microvolt_per_K": {"300 K": [-450, -259, -104, 19], "600 K": [-536, -339, -148, 29], "900 K": [-510, -371, -174, 11]}, "seebeck_coefficient_by_axis_microvolt_per_K": {"a": {"300 K": [-484, -288, -110, -34], "600 K": [-558, -361, -168, -62], "900 K": [-576, -408, -215, -88]}, "c": {"300 K": [null, null, null, null], "600 K": [null, null, null, null], "900 K": [null, null, null, null]}}, "conductivity_over_relaxation_time_1e18_per_ohm_m_s": {"300 K": [0.073, 0.72, 6.6, 45], "600 K": [0.067, 0.66, 6.4, 44], "900 K": [0.064, 0.61, 5.9, 41]}, "conductivity_over_relaxation_time_by_axis_1e18_per_ohm_m_s": {"a": {"300 K": [0.11, 1.1, 9.9, 65], "600 K": [0.1, 0.99, 9.6, 63], "900 K": [0.096, 0.91, 8.7, 59]}, "c": {"300 K": [null, null, null, 5.2], "600 K": [null, null, null, null], "900 K": [null, null, null, null]}}, "undoped_seebeck_coefficient_microvolt_per_K": {"600 K": -250, "900 K": -206}, "undoped_seebeck_coefficient_with_scattering_by_density_of_states_microvolt_per_K": {"600 K": 162, "900 K": 56}, "undoped_seebeck_coefficient_by_axis_microvolt_per_K": {"a": {"600 K": -251, "900 K": -207}, "c": {"600 K": null, "900 K": null}}, "undoped_conductivity_over_relaxation_time_1e18_per_ohm_m_s": {"600 K": 0.00053, "900 K": 0.018}, "undoped_conductivity_over_relaxation_time_by_axis_1e18_per_ohm_m_s": {"a": {"600 K": 0.00079, "900 K": 0.027}, "c": {"600 K": null, "900 K": null}}, "undoped_carriers_of_each_sign_per_cm3": {"600 K": 4800000000000000.0, "900 K": 1.9e+17}, "fermi_level_above_the_conduction_band_bottom_eV": {"300 K": [-0.08, -0.02, 0.07, 0.37], "600 K": [-0.22, -0.1, 0.05, 0.35], "900 K": [-0.37, -0.19, 0.01, 0.32]}, "conductivity_mass_in_electron_masses": {"300 K": [0.39, 0.39, 0.43, 0.63], "600 K": [0.42, 0.42, 0.44, 0.65], "900 K": [0.46, 0.46, 0.48, 0.68]}, "seebeck_mass_in_electron_masses": {"300 K": [0.93, 0.92, 0.87, 1.2], "600 K": [0.83, 0.83, 0.78, 1.1], "900 K": [0.81, 0.81, 0.8, 1.1]}, "highest_power_factor_over_relaxation_time_1e10_W_per_m_K2_s": {"300 K": 8.7, "600 K": 18, "900 K": 35}, "doping_at_that_power_factor_per_cm3": {"300 K": 5e+19, "600 K": 1e+21, "900 K": 1e+21}, "seebeck_coefficient_at_that_power_factor_microvolt_per_K": {"300 K": -154, "600 K": -65, "900 K": -92}, "with_a_coefficient_of_at_least_100_microvolt_per_K": {"highest_power_factor_over_relaxation_time_1e10_W_per_m_K2_s": {"600 K": 18, "900 K": 34}, "doping_at_that_power_factor_per_cm3": {"600 K": 1e+20, "900 K": 7e+20}, "seebeck_coefficient_at_that_power_factor_microvolt_per_K": {"600 K": -163, "900 K": -101}}, "gap_of_these_bands_eV": 0.95}, "structure": {"cell": {"a": 3.232, "c": 25.643}, "sites": [["W", "1a", 0, 0, 0], ["W", "1a", 0, 0, 0.4918], ["W", "1b", "1/3", "2/3", 0.2501], ["Mo", "1b", "1/3", "2/3", 0.7416], ["Se", "1a", 0, 0, 0.6759], ["Se", "1a", 0, 0, 0.8072], ["Se", "1b", "1/3", "2/3", 0.0659], ["Se", "1b", "1/3", "2/3", 0.9341], ["S", "1a", 0, 0, 0.1899], ["S", "1a", 0, 0, 0.3102], ["S", "1b", "1/3", "2/3", 0.4316], ["S", "1b", "1/3", "2/3", 0.5519]], "relaxed_in": "r²SCAN+rVV10", "starting_structure": "a calculated one from the Alexandria database"}, "ground_state": {"method": "r²SCAN+rVV10", "program": "dft", "energy_above_hull_meV_per_atom": 14, "magnetic_order": "none"}, "notes_on_the_results": {"notes": ["The bands are r²SCAN's, corrected by a fit to HSE06's own levels at 35 k-points. Near the edges the fit misses a point that is left out of it by about 3 meV, on average.", "The bands have a gap of 0.95 eV, against a gap of 0.73 eV in r²SCAN with spin–orbit coupling. HSE06 was made self-consistent on a thin k-mesh, which can widen a narrow gap by about 0.05 eV.", "The sums count the calculated bands' states within 1.2 eV of the band edges, with BoltzTraP2's limit on the Fermi function's argument (fd._FD_XMAX) set to 60. For the second set, our script finds the mean squared velocity at each energy in bins of 0.005 meV, on up to eight randomly shifted k-meshes.", "BoltzTraP2 interpolated the bands from 514 k-points that symmetry leaves distinct, and misses further points near the edges by about 1 meV. The crystal's lattice planes lie up to 25.6 Å apart, so each k-point near a band edge was put on a line of 16 across the zone, at right angles to those planes. As a check, the sums were repeated with lines of half as many, and with a Fourier series that is smoother from one line to the next, each time with other random shifts. That changes the given tables of Seebeck coefficients and conductivities by 5% or less, with a coefficient's size taken as at least 86 μV/K and at most 500. Any that it changes by over 5%, or doesn't give, is null, as is an axis's coefficient wherever its conductivity is. So is any mass or power factor that rests on one, or itself changes by over 10%, or whose best doping isn't settled. The values along an axis are null wherever it conducts under 2% as well as the best, since the fit's errors of a few meV can exceed the bands' own dispersion along it.", "The undoped crystal's own electrons and holes change the coefficient by 10 μV/K or more up to 10¹⁸ per cm³ at 900 K, and the second set's often at heavier doping and lower temperature too. Those values hang on the gap, and on giving electrons and holes the same relaxation time.", "The undoped values hang on the gap, and the coefficient above all on the assumption that electrons and holes have the same relaxation time. At 600 and 900 K the two sets disagree even in its sign, so the bands alone don't settle it. At 600 K they hold only for a perfect crystal, since a real one's defects can outnumber so few carriers. At 300 K so few carriers cross the gap that they aren't given.", "The values without an axis are for grains of all orientations side by side. It can conduct under 5% as well along c as it does at best, so the coefficient there is of little use, and a few carriers of the other sign can set it.", "The highest power factor is sought among the dopings of 10¹⁷ to 10²¹ per cm³ that give the coefficient the carriers' own sign, and leave the Fermi level within 0.5 eV of the gap. At 600 and 900 K it is still rising at one of those limits. At 600 and 900 K its coefficient is under 100 μV/K in size, so the carriers' own conduction of heat would leave a poor thermoelectric.", "The remaining notes are on the crystal's structure and ground state.", "The crystal's relaxation moved far from the starting structure.", "At its size, the gap in r²SCAN+rVV10 is typically 20 to 40% too narrow, by our tests, and can be under half the real one."]}, "run_times": {"this_property": ["r²SCAN single point, 2 runs (12 atoms): 8 s (49 k-points) and 17 s (225 k-points) on 4 vCPUs (AMD EPYC).", "r²SCAN single point with band energies (12 atoms, 144 k-points, bands at 122 k-points): 20 s on 16 vCPUs (AMD EPYC).", "r²SCAN single point with band energies (12 atoms, 144 k-points, bands at 21 k-points): 25 s on 4 vCPUs (AMD EPYC).", "r²SCAN+SOC single point with band energies, 5 runs (12 atoms, 144 k-points): from 10 s (bands at 4 k-points) to 67 s (bands at 63 k-points) on 16 vCPUs, summing to 2.8 min.", "Gaussian-process model of a hybrid's correction to the bands, 3 runs: 1 to 2 s each on 4 vCPUs (AMD EPYC), summing to 4 s.", "HSE06+SOC single point with band energies, 3 runs (12 atoms, 25 k-points, light settings): from 9.1 min (bands at 9 k-points) to 12 min (bands at 12 k-points) on 16 vCPUs (Intel Xeon), summing to 30 min.", "r²SCAN+SOC single point with band energies, 5 runs (12 atoms, 144 k-points): from 60 s to 99 s (both of those: bands at 89 k-points) on 16 vCPUs (Intel Xeon), summing to 6.2 min.", "BoltzTraP2, band interpolation and Boltzmann transport, 3 runs (12 atoms, 16 bands): from 21 s (266 irreducible k-points) to 93 s (514 irreducible k-points) on 4 vCPUs (AMD EPYC), summing to 3.0 min.", "Together these used 11 vCPU-hours."]}}